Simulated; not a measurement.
{"formula": "LaMgSn2", "space_group": "I-42m", "property": "electric field gradients and quadrupole couplings", "method": {"name": "r²SCAN", "program": "dft", "known_error": "In our tests on 74 crystals, 83 quadrupole couplings of various elements lay typically 10% from the measured ones, and within 25% four times in five, though small ones can be far off."}, "notes": ["The gradients are for atoms at rest. Vzz is the tensor's principal value of largest size. A coupling is the size of eQVzz/h, for the isotope's tabulated quadrupole moment Q (Stone, IAEA, INDC(NDS)-0833, 2021). A site's number counts its element's sites in the structure's order.", "Spin–orbit coupling is left out, which can move the gradients at and beside Sn. In our tests it moved some heavy elements' by next to nothing, and Bi's in Bi₂Se₃ by over half."], "caution": "Some of these results are doubtful; see the notes after them.", "values": {"sites": {"La1": {"Vzz_1e21_V_per_m2": 1.16, "asymmetry": 0.0, "Vzz_axis": "along c", "isotope": "139La", "quadrupole_coupling_size_MHz": 5.76, "highest_NQR_line_MHz": 1.23}, "La2": {"Vzz_1e21_V_per_m2": -2.89, "asymmetry": 0.87, "Vzz_axis": "along c", "isotope": "139La", "quadrupole_coupling_size_MHz": 14.4, "highest_NQR_line_MHz": 2.84}, "Mg": {"Vzz_1e21_V_per_m2": 0.88, "asymmetry": 0.23, "isotope": "25Mg", "quadrupole_coupling_size_MHz": 4.22, "highest_NQR_line_MHz": 1.25}, "Sn1": {"Vzz_1e21_V_per_m2": 24.1, "asymmetry": 0.96}, "Sn2": {"Vzz_1e21_V_per_m2": -7.83, "asymmetry": 0.47}}}, "structure": {"cell": {"a": 8.374, "c": 12.535}, "sites": [["La", "4d", 0, 0.5, 0.25], ["La", "4e", 0, 0, 0.159], ["Mg", "8i", 0.1648, 0.1648, 0.3996], ["Sn", "8f", 0.3247, 0, 0], ["Sn", "8i", 0.1914, 0.1914, 0.6529]], "relaxed_in": "r²SCAN", "starting_structure": "a calculated one from the Open Quantum Materials Database"}, "ground_state": {"method": "r²SCAN", "program": "dft", "energy_above_hull_meV_per_atom": 11, "magnetic_order": "none"}, "notes_on_the_results": {"notes": ["At Mg, Sn1 and Sn2, a coarser mesh of k-points may change the gradient by up to a quarter, or by 0.04 × 10²¹ V/m² where it is small.", "Where the asymmetry is near 1, Vzz's sign and axis say little."]}, "run_times": {"this_property": ["r²SCAN single point with electric field gradients (16 atoms, 432 k-points): 15 s on 16 vCPUs (AMD EPYC).", "r²SCAN single point with electric field gradients (16 atoms, 200 k-points): 63 s on 4 vCPUs (Intel Xeon).", "Together these used 8.2 vCPU-minutes."]}}